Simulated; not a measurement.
{"formula": "Au8In2Ge", "space_group": "Immm", "property": "plasma frequency and Fermi velocity", "method": {"name": "r²SCAN", "program": "The DFT code and BoltzTraP2 26.3.1", "known_error": "In our tests on 28 metals, its plasma frequencies missed the measured ones by 13% in the median and were mostly too high, most of all in the magnets Fe and FeSn, at 1.7 and 2.6 times the measured."}, "notes": ["BoltzTraP2 interpolated the bands from 3278 irreducible k-points. The sums over the Fermi surface are at 300 K, without spin–orbit coupling. The plasma frequency is Drude's, unscreened. All electrons are taken to have one mean free path λ, which isn't calculated. Correlations that make electrons heavier are left out."], "values": {"plasma_frequency_eV": 5.21, "rms_fermi_velocity_1e5_m_per_s": 7.95, "resistivity_times_mean_free_path_1e-16_ohm_m2": 15.3, "lowest_plasma_frequency_eV": 4.5, "highest_plasma_frequency_eV": 6.16, "resistivity_times_mean_free_path_along_best_axis_1e-16_ohm_m2": 11.3, "resistivity_times_mean_free_path_along_worst_axis_1e-16_ohm_m2": 20.7}, "structure": {"cell": {"a": 4.034, "b": 8.769, "c": 11.864}, "sites": [["Au", "4g", 0, 0.2471, 0], ["Au", "4i", 0, 0, 0.1674], ["Au", "8l", 0, 0.2363, 0.3348], ["In", "4j", 0.5, 0, 0.3534], ["Ge", "2b", 0, 0.5, 0.5]], "relaxed_in": "r²SCAN", "starting_structure": "a calculated one from the Alexandria database"}, "ground_state": {"method": "r²SCAN", "program": "dft", "energy_above_hull_meV_per_atom": 59, "magnetic_order": "none"}, "notes_on_the_results": {"notes": ["The plasma frequency is 6.16 eV along a, 4.82 along c and 4.50 along b, with a root mean square of 5.21. On their own k-mesh, these sums have 0.31 states per eV and atom at the Fermi level.", "The resistivity times λ is 11.3 × 10⁻¹⁶ Ω m² along a, 16.8 along c and 20.7 along b, with a harmonic mean of 15.3."]}, "run_times": {"this_property": ["r²SCAN single point with band energies, 13 runs (11 atoms, 288 k-points): from 6 s (bands at 76 k-points) to 61 s (bands at 819 k-points) on 16 vCPUs, summing to 6.8 min.", "BoltzTraP2, band interpolation and Boltzmann transport, 4 runs (11 atoms): from 6 s (4 bands, 76 irreducible k-points) to 16 s (6 bands, 1,151 irreducible k-points) on 4 vCPUs (Intel Xeon), summing to 42 s.", "BoltzTraP2, band interpolation and Boltzmann transport (11 atoms, 6 bands, 3,278 irreducible k-points): 31 s on 32 vCPUs (AMD EPYC).", "Together these used 2.1 vCPU-hours."]}}